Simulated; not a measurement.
{"formula": "Sr2AgSn2", "space_group": "C2/m", "property": "electric field gradients and quadrupole couplings", "method": {"name": "r²SCAN", "program": "dft", "known_error": "In our tests on 74 crystals, 83 quadrupole couplings of various elements lay typically 10% from the measured ones, and within 25% four times in five, though small ones can be far off."}, "notes": ["The gradients are for atoms at rest. Vzz is the tensor's principal value of largest size. A coupling is the size of eQVzz/h, for the isotope's tabulated quadrupole moment Q (Stone, IAEA, INDC(NDS)-0833, 2021). A site's number counts its element's sites in the structure's order.", "Spin–orbit coupling is left out, which can move the gradients at and beside Sn. In our tests it moved some heavy elements' by next to nothing, and Bi's in Bi₂Se₃ by over half."], "caution": "Some of these results are doubtful; see the notes after them.", "structure": {"cell": {"a": 11.831, "b": 4.901, "c": 11.891, "beta": 118.14}, "sites": [["Sr", "4i", 0.0212, 0, 0.3351], ["Sr", "4i", 0.1883, 0, 0.1083], ["Ag", "4i", 0.2731, 0, 0.6547], ["Sn", "4i", 0.3599, 0, 0.4376], ["Sn", "4i", 0.4835, 0, 0.1153]], "relaxed_in": "r²SCAN", "starting_structure": "a calculated one from the Alexandria database"}, "values": {"sites": {"Sr1": {"Vzz_1e21_V_per_m2": 2.78, "asymmetry": 0.19, "Vzz_axis": "towards a neighbouring Sn", "isotope": "87Sr", "quadrupole_coupling_size_MHz": 20.5, "highest_NQR_line_MHz": 3.4}, "Sr2": {"Vzz_1e21_V_per_m2": 1.86, "asymmetry": 0.38, "Vzz_axis": "along b", "isotope": "87Sr", "quadrupole_coupling_size_MHz": 13.7, "highest_NQR_line_MHz": 2.26}, "Ag": {"Vzz_1e21_V_per_m2": 7.24, "asymmetry": 0.32}, "Sn1": {"Vzz_1e21_V_per_m2": 12.8, "asymmetry": 0.29}, "Sn2": {"Vzz_1e21_V_per_m2": 12.9, "asymmetry": 0.17}}}, "ground_state": {"method": "r²SCAN", "program": "dft", "energy_above_hull_meV_per_atom": 15, "magnetic_order": "none"}, "notes_on_the_results": {"notes": ["At Ag, Sn1 and Sn2, a coarser mesh of k-points may change the gradient by up to a quarter, or by 0.04 × 10²¹ V/m² where it is small."]}, "run_times": {"this_property": ["r²SCAN single point with electric field gradients, 2 runs (10 atoms): 22 s (756 k-points) and 43 s (1,512 k-points) on 16 vCPUs (AMD EPYC)."]}}